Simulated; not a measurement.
{"formula": "KGeO(PO4)", "space_group": "Pna2_1", "property": "point defect", "of": {"defect": "F on O's site", "site": ["O", "4a", 0.2298, 0.5465, 0.6881]}, "method": {"name": "HSE06 supercell at one k-point, with the atoms held where r²SCAN left them after a search in PBEsol, and corrected for its size", "program": "VASP 6.6.1, with our DFT code for the band gap and the permittivities, and pydefect 0.10.1 for the correction"}, "notes": ["Only the nearest neighbours are listed, so longer bonds may be left out.", "The remaining notes are on the crystal's structure and ground state.", "The gap in r²SCAN is typically 20 to 30% too narrow, by our tests."], "caution": "Some of these results are doubtful; see the notes after them.", "values": {"host_band_gap_eV": 5.64, "stable_charges": [1, -1], "transition_levels": [{"charges": "+1/-1", "above_valence_band_eV": 4.34, "below_conduction_band_eV": 1.3}]}, "structure": {"cell": {"a": 12.619, "b": 6.305, "c": 10.069}, "sites": [["K", "4a", 0.1087, 0.1889, 0], ["K", "4a", 0.1192, 0.779, 0.253], ["Ge", "4a", 0.1294, 0.498, 0.5641], ["Ge", "4a", 0.2489, 0.754, 0.8131], ["P", "4a", 0.0024, 0.6668, 0.8144], ["P", "4a", 0.1799, 0.0037, 0.5623], ["O", "4a", 0.0141, 0.4831, 0.4336], ["O", "4a", 0.0172, 0.5262, 0.6899], ["O", "4a", 0.0986, 0.812, 0.837], ["O", "4a", 0.0957, 0.1933, 0.2912], ["O", "4a", 0.1098, 0.1961, 0.5934], ["O", "4a", 0.109, 0.8115, 0.5323], ["O", "4a", 0.2235, 0.4668, 0.4302], ["O", "4a", 0.2298, 0.5465, 0.6881], ["O", "4a", 0.243, 0.46, 0.1773], ["O", "4a", 0.2456, 0.5413, 0.9432]], "relaxed_in": "r²SCAN", "starting_structure": "a measured one from the Crystallography Open Database"}, "ground_state": {"method": "r²SCAN", "program": "our DFT code", "energy_above_hull_meV_per_atom": 0, "magnetic_order": "none"}, "notes_on_the_results": {"notes": ["Charges from +1 to −1 were calculated, in a supercell of 128 atoms whose images lie 11.9 Å apart. There, at one mean-value k-point, away from Γ, VASP relaxed 14 defect structures with PBEsol, and then, with r²SCAN, the best at each charge that the defect held. A relaxation stops, often at its first step in the second functional, once it is predicted to gain under 4 meV more in the first or 8 meV in the second, and that gain is counted. One that runs out of steps may have up to 50 meV left. The size correction (after Kumagai and Oba) uses a static permittivity of 7.8 to 8.9 by axis. Of three sites it is on the one that is lowest at a charge of +1, by 1.19 and 1.27 eV in PBEsol. Its other charges were started only there, and on another site its levels may differ. Of the ten sites that O has, only three were calculated.", "VASP then ran HSE06 on three of the defect's structures and on the perfect cell, with the atoms held. Those are the states that were stable in r²SCAN or might become so, and the hybrid hasn't tested any other charge. The valence-band top is the perfect cell's highest level, moved by r²SCAN's step from its k-point to the true top, and the gap of 5.6 eV is HSE06's by our DFT code.", "As the Fermi level rises through the gap, the defect's charge goes from +1 to −1. (+1/−1) lies 4.34 eV above the valence-band top and 1.30 eV below the conduction-band bottom. It takes more than one electron at once (negative U), and there the charge 0 lies 0.39 eV higher.", "Counting from the valence-band top, the study from r²SCAN's energies, in the same gap, has (+1/−1) at 4.33 eV.", "At a charge of +1, it has 2 Ge at 1.97 to 2.03 Å and 1 K at 2.66 Å, where O had 2 Ge at 1.80 to 1.83 Å and 1 K at 2.63 Å. At a charge of −1, it has 2 Ge at 1.85 to 2.36 Å and 1 K at 2.44 Å, where O had 2 Ge at 1.80 to 1.83 Å and 1 K at 2.63 Å, and lies 0.5 Å off the site, and 2 O atoms have moved 0.9 to 1.1 Å off their sites.", "HSE06 often makes so wide a gap too narrow, by a few tenths of an eV or, in the widest, by over 2 eV, so levels may lie further from one edge or both than is given, and one just inside the true gap may be missed."], "on_the_method": {"known_error": "Twenty donors' levels were 0.13 eV from measured ones on average, but the eight deeper than 0.1 eV were 0.3 off and the worst 1.2."}}, "run_times": {"this_property": ["Our DFT code, r²SCAN single point (64 atoms, 12 k-points): 59 s on 4 vCPUs (Intel Xeon).", "Our DFT code, HSE06 single point (64 atoms, 12 k-points): 2.4 min on 32 vCPUs (AMD EPYC).", "Our DFT code, r²SCAN single point with band energies (64 atoms, 45 k-points, bands at 4 k-points): 45 s on 16 vCPUs (Intel Xeon).", "Our DFT code, r²SCAN DFPT Γ-point phonons, permittivity and Born charges with their ground state (64 atoms, 12 k-points, further k-points of its own for the field's response): 5.9 min on 16 vCPUs (Intel Xeon).", "pydefect, finite-size charge corrections, 15 runs: 2 to 3 s each on 4 vCPUs, summing to 34 s.", "Its runs, timed or not, include those on the perfect crystal, and the semilocal search for the defect's structures."]}}